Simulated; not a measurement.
{"material": "amorphous SiO₂/largely crystalline HfO₂ with an oxide layer of 75% Ti and 25% Sn", "family": "dipole layers between amorphous silica and largely crystalline hafnia", "design": {"dopant": "Sn", "codopant": "Ti", "share": 75}, "added_cations_1e14_per_cm2": {"Sn": 1.81, "Ti": 5.44}, "method": "Learned potentials made this structure. NEP89 quenched the two films, and PET-MAD relaxed them, and then, with every mass set to 25 u, melted the middle of the stack at 5000 K, held it at 3200 K for 4.5 ps, cooled it to 1400 K in 9 ps and then to 100 K, and relaxed it. r²SCAN at 500 eV (PAW, Γ point, dipole correction) then relaxed it for up to 12 steps, towards 0.12 eV/Å. Atoms tagged 0 stayed where the potentials put them, and those tagged 2 moved as one body. The undoped stacks' and crystalline oxides' values were calculated beforehand in the DFT code, with the same PAW files. A threshold shift is the vacuum step of a blank, which is the same stack with a layer of HfO₂, less this stack's.", "check_against_measurements": "This method missed its check: for six elements, differences between mean shifts were 0.32 V off, where 0.25 was allowed and predicting no change gives 0.44. That supports a large change's direction, and not its size. The other quantities are unchecked. No measured shift was compared for Sn. Measured with Ti alone, in other stacks: about +0.25 V for 1 nm of its oxide (Maeng et al., Applied Physics Letters 96, 082905, 2010).", "limits": "There is no silicon channel, gate metal or fixed charge, and the layer was put at the interface by hand. The potentials have no explicit long-range electrostatics. PET-MAD's energies favour large dipoles more than r²SCAN's do, so it probably exaggerates differences between layers. The slab's free faces can set its gap. The melt's height is fixed by an assumed volume for each oxide, which the added thickness mostly repeats.", "note": "This is one small glass. Its step scatters from glass to glass by 0.6 to 1.2 V, depending on the layer, so only the mean of many is a prediction. A state's shares are as the DFT code divides it among the atoms, and another division would give other shares.", "zero_of_the_shifts": "The blank only adds HfO₂ to HfO₂, which should shift nothing, yet its vacuum step lies 0.26 ± 0.05 V from that of the stack with no layer, for an unknown cause. So the zero of these shifts is unsure by about that much, and those from the blank were mostly more negative than the measured ones. This layer's mean shift is negative from the blank and positive from the stack with no layer, so the calculation doesn't show which way it moves a threshold.", "threshold_shift_of_all_cells_V": {"mean": -0.15, "standard_error": 0.065, "cells": 123, "mean_from_the_stack_with_no_layer": 0.126}, "r2SCAN": {"vacuum_step_hafnia_less_silica_eV": 0.37, "slab_gap_eV": 2.989, "highest_filled_state_shares": {"O": 0.95, "Si": 0.0, "Hf": 0.02, "Ti": 0.02, "Sn": 0.01}, "lowest_empty_state_shares": {"O": 0.57, "Si": 0.35, "Hf": 0.01, "Ti": 0.04, "Sn": 0.03}, "threshold_shift_V": -1.66, "largest_force_left_eV_per_angstrom": 0.077, "dopants": {"Sn": {"effective_coordination_number": 4.45, "oxygen_bond_angstrom": 1.991, "share_of_its_oxygens_on_Si": 0.33, "share_of_its_oxygens_on_Hf": 0.56}, "Ti": {"effective_coordination_number": 4.34, "oxygen_bond_angstrom": 1.871, "share_of_its_oxygens_on_Si": 0.19, "share_of_its_oxygens_on_Hf": 0.81}}, "Si_O_Si_bridges": 43, "oxygens_on_one_Si": 9, "O_O_bonds": 0}, "structure_from_the_learned_potentials": {"cell_angstrom": [10.5, 10.5, 29.0], "elements": "O Si O Si O O O Si Si Si Si O O O O O O O Si O O O O O O O O Si Si O O O Si Si Si Si O O O O O Si O Si Si O O Si O O O Si Si Si O O Si O O O O O O O O O O Si Si O O Si O O O Hf Hf O O O O Hf Hf O O Hf O O O Hf Hf O Hf O O O O O O Hf Hf Hf O Hf Hf O O O O O O O O O Hf Hf Hf O O O O Hf Hf O O O Hf O O Hf O Hf Hf O Hf O O O O Hf O O O O O O O O Ti O Ti O O Sn O O Ti O O Sn O Ti O O O Ti Ti O", "tags": "000111001000100001110011001000101100001100001110000111111100111110111110122111221122221221111121112222111211111111122221222222111121212122122222111111111111111111111111", "positions_angstrom": [[5.39, 8.342, 5.778], [2.246, 3.444, 5.862], [2.34, 6.485, 7.846], [3.67, 8.752, 11.02], [9.127, 5.049, 10.671], [4.857, 9.632, 14.419], [1.194, 2.421, 5.144], [0.856, 8.887, 6.36], [7.744, 4.448, 10.053], [4.861, 2.137, 6.476], [2.404, 6.354, 6.217], [0.125, 1.775, 7.469], [9.718, 8.991, 10.296], [1.341, 10.381, 5.923], [5.27, 7.155, 8.093], [6.27, 3.005, 6.488], [5.158, 4.375, 8.336], [3.295, 3.524, 10.126], [0.8, 1.276, 11.046], [6.126, 7.588, 20.255], [3.773, 2.955, 5.569], [7.704, 4.504, 8.372], [7.737, 1.556, 12.59], [3.602, 3.826, 12.622], [3.962, 6.274, 5.848], [1.108, 8.76, 7.958], [2.549, 8.185, 9.949], [6.443, 4.4, 7.341], [5.823, 9.786, 6.391], [7.312, 9.922, 5.803], [7.748, 0.229, 10.323], [1.628, 7.661, 5.622], [3.942, 5.009, 13.693], [7.538, 2.643, 13.8], [0.986, 2.712, 8.449], [5.941, 8.342, 8.949], [6.418, 5.698, 6.349], [5.719, 9.681, 8.02], [3.602, 10.343, 11.478], [0.766, 10.323, 11.714], [4.353, 1.982, 8.027], [0.433, 1.247, 5.966], [5.031, 0.62, 5.918], [8.786, 10.09, 6.355], [10.267, 8.998, 11.873], [5.118, 8.482, 10.321], [3.492, 7.97, 12.418], [1.553, 7.498, 8.859], [9.752, 8.802, 6.092], [9.444, 0.815, 5.504], [1.853, 4.984, 5.527], [2.439, 3.592, 11.587], [0.152, 5.1, 10.196], [6.769, 5.495, 12.57], [9.791, 1.823, 10.935], [1.763, 2.188, 11.996], [8.183, 1.599, 11.068], [6.218, 2.218, 14.562], [0.121, 3.906, 9.096], [8.699, 10.322, 7.971], [7.526, 8.268, 9.199], [6.643, 5.29, 10.9], [7.364, 4.091, 13.102], [0.451, 6.546, 9.547], [1.476, 1.639, 9.569], [2.088, 3.343, 7.461], [1.305, 4.707, 11.282], [8.476, 9.582, 9.439], [4.078, 3.33, 8.814], [7.513, 2.861, 10.294], [7.423, 7.476, 15.946], [5.295, 6.881, 6.492], [9.085, 3.012, 17.79], [7.743, 0.532, 23.852], [7.415, 9.282, 22.038], [4.58, 5.771, 19.752], [4.669, 9.358, 16.321], [9.798, 8.714, 15.683], [10.184, 0.536, 23.801], [4.886, 9.288, 21.842], [3.662, 7.687, 19.744], [4.727, 2.218, 19.657], [1.053, 4.031, 22.327], [2.492, 4.03, 23.854], [4.933, 7.536, 23.8], [8.889, 5.782, 23.427], [8.82, 0.734, 19.607], [7.743, 4.031, 23.856], [2.166, 2.281, 22.04], [2.117, 3.972, 18.244], [7.303, 7.5, 17.852], [1.691, 4.257, 16.235], [7.352, 4.124, 18.515], [5.967, 0.333, 20.189], [2.493, 0.53, 23.853], [0.872, 4.081, 20.092], [2.002, 9.533, 14.12], [0.861, 0.544, 20.211], [7.415, 2.283, 22.04], [3.638, 5.781, 23.428], [3.638, 9.28, 23.427], [6.303, 4.033, 22.329], [5.992, 5.953, 18.253], [9.976, 2.376, 19.67], [7.14, 0.298, 18.359], [2.165, 9.282, 22.039], [5.813, 9.034, 18.142], [0.449, 0.944, 15.901], [2.92, 10.068, 16.946], [5.57, 0.639, 16.834], [6.516, 2.238, 18.688], [6.04, 4.192, 20.16], [0.756, 5.693, 18.03], [6.079, 3.992, 16.816], [4.884, 2.375, 15.974], [1.052, 0.532, 22.328], [8.889, 2.282, 23.429], [10.184, 4.037, 23.798], [10.138, 2.289, 21.843], [3.52, 0.413, 19.584], [7.744, 7.531, 23.853], [1.053, 7.532, 22.325], [8.888, 9.281, 23.428], [2.493, 7.53, 23.852], [10.137, 9.291, 21.842], [10.136, 5.79, 21.842], [10.07, 9.456, 19.694], [9.923, 5.964, 15.077], [8.372, 8.946, 18.716], [10.09, 5.697, 19.688], [2.165, 5.78, 22.039], [0.987, 9.53, 15.974], [6.302, 7.532, 22.328], [3.535, 3.976, 19.894], [6.302, 0.531, 22.327], [4.267, 4.448, 15.18], [7.416, 5.781, 22.041], [10.184, 7.537, 23.798], [3.507, 1.686, 14.682], [3.638, 2.281, 23.429], [4.888, 2.287, 21.845], [4.933, 4.036, 23.8], [4.934, 0.533, 23.799], [4.886, 5.79, 21.844], [1.09, 2.161, 18.328], [4.753, 7.3, 16.223], [8.798, 4.009, 20.061], [0.284, 7.566, 20.167], [2.088, 7.633, 13.552], [2.587, 5.868, 13.729], [0.885, 5.852, 16.103], [5.259, 5.741, 13.12], [8.834, 2.643, 14.757], [8.775, 7.553, 14.447], [8.305, 0.612, 16.775], [7.71, 6.7, 12.999], [2.112, 0.564, 18.465], [3.565, 5.456, 17.881], [0.8, 9.669, 18.112], [3.516, 0.184, 13.459], [8.514, 5.993, 18.456], [4.875, 5.576, 16.634], [0.73, 7.737, 12.322], [1.735, 7.462, 15.548], [9.139, 9.018, 12.995], [9.444, 1.86, 16.277], [4.891, 8.957, 19.915], [3.641, 2.433, 17.832]]}, "structure_after_r2SCAN": {"cell_angstrom": [10.5, 10.5, 29.0], "elements": "O Si O Si O O O Si Si Si Si O O O O O O O Si O O O O O O O O Si Si O O O Si Si Si Si O O O O O Si O Si Si O O Si O O O Si Si Si O O Si O O O O O O O O O O Si Si O O Si O O O Hf Hf O O O O Hf Hf O O Hf O O O Hf Hf O Hf O O O O O O Hf Hf Hf O Hf Hf O O O O O O O O O Hf Hf Hf O O O O Hf Hf O O O Hf O O Hf O Hf Hf O Hf O O O O Hf O O O O O O O O Ti O Ti O O Sn O O Ti O O Sn O Ti O O O Ti Ti O", "tags": "000111001000100001110011001000101100001100001110000111111100111110111110122111221122221221111121112222111211111111122221222222111121212122122222111111111111111111111111", "positions_angstrom": [[5.39, 8.342, 5.778], [2.246, 3.444, 5.862], [2.34, 6.485, 7.846], [3.666, 8.823, 10.973], [9.093, 5.053, 10.648], [4.887, 9.817, 14.233], [1.194, 2.421, 5.144], [0.856, 8.887, 6.36], [7.706, 4.469, 10.037], [4.861, 2.137, 6.476], [2.404, 6.354, 6.217], [0.125, 1.775, 7.469], [9.742, 9.018, 10.21], [1.341, 10.381, 5.923], [5.27, 7.155, 8.093], [6.27, 3.005, 6.488], [5.158, 4.375, 8.336], [3.205, 3.565, 10.054], [0.78, 1.319, 10.995], [6.056, 7.793, 20.016], [3.773, 2.955, 5.569], [7.704, 4.504, 8.372], [7.785, 1.65, 12.542], [3.604, 3.92, 12.506], [3.962, 6.274, 5.848], [1.108, 8.76, 7.958], [2.563, 8.18, 9.923], [6.443, 4.4, 7.341], [5.823, 9.786, 6.391], [7.312, 9.922, 5.803], [7.733, 0.244, 10.303], [1.628, 7.661, 5.622], [3.905, 5.135, 13.55], [7.552, 2.809, 13.674], [0.986, 2.712, 8.449], [5.941, 8.342, 8.949], [6.418, 5.698, 6.349], [5.719, 9.681, 8.02], [3.575, 10.43, 11.339], [0.75, 10.372, 11.644], [4.353, 1.982, 8.027], [0.433, 1.247, 5.966], [5.031, 0.62, 5.918], [8.786, 10.09, 6.355], [10.242, 9.064, 11.793], [5.122, 8.518, 10.309], [3.494, 8.092, 12.384], [1.553, 7.498, 8.859], [9.752, 8.802, 6.092], [9.444, 0.815, 5.504], [1.853, 4.984, 5.527], [2.392, 3.659, 11.544], [0.114, 5.124, 10.174], [6.723, 5.632, 12.431], [9.775, 1.857, 10.816], [1.715, 2.254, 11.952], [8.172, 1.634, 11.011], [6.233, 2.405, 14.437], [0.121, 3.906, 9.096], [8.699, 10.322, 7.971], [7.525, 8.272, 9.18], [6.592, 5.389, 10.768], [7.334, 4.221, 12.914], [0.418, 6.557, 9.503], [1.497, 1.625, 9.534], [2.088, 3.343, 7.461], [1.261, 4.772, 11.266], [8.46, 9.593, 9.427], [4.065, 3.339, 8.802], [7.451, 2.882, 10.258], [7.333, 7.662, 15.752], [5.295, 6.881, 6.492], [9.065, 3.227, 17.583], [7.651, 0.732, 23.615], [7.323, 9.482, 21.801], [4.483, 5.978, 19.528], [4.616, 9.542, 16.131], [9.746, 8.877, 15.49], [10.092, 0.737, 23.564], [4.794, 9.488, 21.605], [3.595, 7.896, 19.485], [4.689, 2.459, 19.432], [0.96, 4.232, 22.09], [2.4, 4.231, 23.617], [4.841, 7.736, 23.563], [8.796, 5.982, 23.19], [8.762, 0.933, 19.364], [7.651, 4.232, 23.619], [2.073, 2.482, 21.802], [2.055, 4.154, 18.035], [7.238, 7.69, 17.66], [1.575, 4.397, 16.021], [7.297, 4.331, 18.299], [5.902, 0.521, 19.935], [2.401, 0.731, 23.616], [0.791, 4.268, 19.852], [1.998, 9.67, 13.992], [0.787, 0.736, 19.978], [7.323, 2.483, 21.803], [3.545, 5.981, 23.191], [3.546, 9.48, 23.19], [6.21, 4.233, 22.092], [5.911, 6.164, 18.048], [9.912, 2.571, 19.445], [7.088, 0.498, 18.12], [2.073, 9.482, 21.802], [5.759, 9.215, 17.906], [0.42, 1.099, 15.684], [2.87, 10.237, 16.759], [5.51, 0.817, 16.644], [6.476, 2.441, 18.459], [5.943, 4.38, 19.914], [0.696, 5.876, 17.82], [6.061, 4.21, 16.6], [4.854, 2.569, 15.803], [0.96, 0.732, 22.091], [8.797, 2.482, 23.192], [10.092, 4.237, 23.56], [10.046, 2.489, 21.606], [3.46, 0.654, 19.379], [7.651, 7.732, 23.616], [0.961, 7.732, 22.088], [8.796, 9.482, 23.191], [2.4, 7.73, 23.614], [10.045, 9.491, 21.605], [10.044, 5.991, 21.605], [9.99, 9.642, 19.473], [9.837, 6.121, 14.875], [8.316, 9.149, 18.471], [10.013, 5.888, 19.464], [2.073, 5.981, 21.802], [0.926, 9.696, 15.819], [6.21, 7.732, 22.09], [3.439, 4.193, 19.687], [6.21, 0.731, 22.09], [4.206, 4.582, 15.029], [7.323, 5.981, 21.804], [10.092, 7.737, 23.561], [3.503, 1.847, 14.488], [3.546, 2.481, 23.192], [4.795, 2.488, 21.608], [4.841, 4.236, 23.563], [4.842, 0.734, 23.562], [4.794, 5.991, 21.607], [1.05, 2.333, 18.093], [4.667, 7.48, 15.977], [8.717, 4.197, 19.852], [0.2, 7.756, 19.931], [2.051, 7.751, 13.478], [2.546, 5.978, 13.576], [0.792, 5.995, 15.919], [5.217, 5.871, 12.98], [8.877, 2.903, 14.579], [8.698, 7.713, 14.291], [8.257, 0.847, 16.529], [7.658, 6.847, 12.828], [2.042, 0.736, 18.29], [3.485, 5.651, 17.651], [0.735, 9.827, 17.909], [3.495, 0.318, 13.314], [8.452, 6.186, 18.226], [4.824, 5.774, 16.438], [0.682, 7.808, 12.248], [1.677, 7.608, 15.393], [9.058, 9.152, 12.84], [9.445, 2.068, 16.088], [4.83, 9.162, 19.685], [3.635, 2.693, 17.615]]}, "run_times": ["melt and quench of 2 cells with the learned potential PET-MAD, 64 runs (168 atoms): 2,200 to 5,316 s each on 4 vCPUs (AMD EPYC, Intel Xeon).", "r²SCAN relaxation, 128 runs (168 atoms): 105 to 1,274 s each on 16 vCPUs (AMD EPYC, Intel Xeon).", "HSE06 single point, 4 runs (168 atoms): 670 to 1,073 s each on 16 vCPUs (AMD EPYC, Intel Xeon)."]}